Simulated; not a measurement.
{"material": "RuZn₃ on β-Ga₂O₃(100)", "family": "contacts to zinc oxide and gallium oxide", "design": {"semiconductor": "beta-Ga2O3", "face": "(100)", "contact": "RuZn3"}, "name": "RuZn₃ on β-Ga₂O₃(100)", "semiconductor": "beta-Ga2O3", "semiconductor_face": "(100)", "contact": "RuZn3", "contact_structure": "relaxed from COD 7007706", "contact_space_group": "I4/mmm", "spin": "none, so any magnetic order is left out", "terminating_element": null, "segregated_element": null, "method": "Periodic cells of alternating semiconductor and contact, each with two interfaces and its own orientation of the contact, which takes the strain. The learned potential PET-MAD chose each cell's endings and arrangement. The DFT code then relaxed all but the semiconductor's middle in r²SCAN (PAW, 480 eV). A barrier joins r²SCAN's Fermi level to the bulk's HSE06 band edges through the electrostatic potential in that middle. It and the interface energy are means of the cell's two interfaces. The interface energy is against the bulk semiconductor and the strained contact, whose strain energy is the learned potential's, at the chemical potentials given, which are in the middle of any range that is left free, and against the pure element for any added atoms. That with no reservoir has each cell at the potentials that favour it least, of those that the two crystals allow. A relaxation has settled once its forces are under 0.12 eV/Å and the next step promises under 0.03 eV, or once they are under 0.35 eV/Å and two steps have gained under 0.03 eV.", "check_against_measurements": {"summary": "This method failed its comparison with measurements on such contacts. Against published electron barriers of 28 contacts on ZnO and β-Ga₂O₃, it was 0.57 eV off (root mean square), and 0.28 eV too low on average. The difference between two contacts was 0.75 eV off, which is worse than the 0.25 eV of predicting none, as it makes barriers vary with the metal far more than measured ones do. Compounds and interface energies are unchecked. That comparison came before the search was made to favour stoichiometric faces, and a rerun of most of its cases was still worse than predicting none. The calculated gaps of ZnO and β-Ga₂O₃ are only 2.50 and 4.19 eV, against a measured 3.35 (as quoted in Allen's thesis, University of Canterbury, 2008) and 4.88 (as quoted by Mock et al., Physical Review B 96, 245205, 2017), so hole barriers are probably too low. So these values are this method's, and aren't known to be a real contact's.", "properties": {}}, "notes": ["with one cell, the barrier is that of the arrangement found, and another search could give a different one", "every interface is clean and at 0 K; the search lets the outer 3 to 4 Å of each crystal mix, which for a reactive metal can take up most or all of the contact, as that may be only 11 Å thick", "the search is short and can miss the lowest arrangement, and the barriers have no image lowering or band bending", "the k-mesh is shifted to leave out the zone's centre, so states at a band's very edge aren't sampled; a negative barrier means that the Fermi level lies in the band, and its size is rough", "in choosing the cells, any more or less O than a stoichiometric face has was priced at whichever end of the semiconductor's range of chemical potentials favours it least"], "caution": "Some of these results are doubtful; see the notes after them.", "electron_barrier_eV": 0.43, "hole_barrier_eV": 3.75, "hse06_band_gap_eV": 4.19, "interface_energy_J_per_m2": 1.21, "interface_energy_with_no_reservoir_J_per_m2": 1.7, "values_are": "means over the cells", "cells_without_a_result": 0, "barrier_standard_error_eV": 0.27, "barrier_standard_error_is": "from the 0.27 eV by which such a contact's cells usually scatter", "chemical_potentials_against_the_elements_eV": {"Ga": -2.61, "O": -1.74, "Ru": -0.34, "Zn": -0.11}, "cells": [{"contact_face": "(001)", "contact_strains_percent": [2.6, -1.9], "area_angstrom2": 70.6, "formula": "Ga62O95Ru15Zn52", "electron_barrier_eV": 0.43, "hole_barrier_eV": 3.75, "interface_energy_J_per_m2": 1.21, "rough_electron_barriers_at_the_semiconductors_upper_and_lower_faces_from_the_field_in_its_middle_eV": [0.23, 0.63], "k_mesh": [4, 4, 1], "largest_force_eV_per_angstrom": 0.037, "relaxation_settled": true, "thickest_mixed_layer_angstrom": 0.0, "contact_atoms": 67, "contact_atoms_over_3.6_angstrom_from_the_semiconductors": 50, "structure_from_the_learned_potential": {"lattice_angstrom": [[6.077, 5.808, 0.0], [-6.077, 5.808, 0.0], [3.376, 0.759, 37.499]], "species": ["Ru", "Ru", "Zn", "Zn", "Zn", "Ru", "Zn", "Zn", "Ru", "Ru", "Zn", "Zn", "Zn", "Zn", "Zn", "Zn", "Zn", "Zn", "Zn", "O", "O", "O", "O", "O", "O", "O", "Ga", "Ga", "Ga", "Ga", "Ga", "Ga", "Ga", "O", "O", "O", "O", "O", "O", "O", "O", "Ga", "Ga", "Ga", "Ga", "Ga", "Ga", "Ga", "Ga", "O", "O", "O", "O", "O", "O", "O", "O", "O", "O", "O", "O", "O", "O", "O", "O", "Ga", "Ga", "Ga", "Ga", "Ga", "Ga", "Ga", "Ga", "O", "O", "O", "O", "O", "O", "O", "O", "Ga", "Ga", "Ga", "Ga", "Ga", "Ga", "Ga", "Ga", "O", "O", "O", "O", "O", "O", "O", "O", "O", "O", "O", "O", "O", "O", "O", "O", "Ga", "Ga", "Ga", "Ga", "Ga", "Ga", "Ga", "Ga", "O", "O", "O", "O", "O", "O", "O", "O", "Ga", "Ga", "Ga", "Ga", "Ga", "Ga", "Ga", "Ga", "O", "O", "O", "O", "O", "O", "O", "O", "O", "O", "O", "O", "O", "O", "O", "O", "Ga", "Ga", "Ga", "Ga", "Ga", "Ga", "Ga", "Ga", "O", "O", "O", "O", "O", "O", "O", "O", "Ga", "Ga", "Ga", "Ga", "Ga", "Ga", "Ga", "O", "O", "O", "O", "O", "O", "O", "O", "Zn", "Zn", "Zn", "Zn", "Zn", "Zn", "Zn", "Zn", "Ru", "Ru", "Ru", "Ru", "Zn", "Ru", "Zn", "Zn", "Zn", "Zn", "Zn", "Zn", "Zn", "Zn", "Zn", "Zn", "Zn", "Zn", "Zn", "Zn", "Zn", "Zn", "Zn", "Zn", "Zn", "Ru", "Ru", "Ru", "Ru", "Ru", "Zn", "Zn", "Zn", "Zn", "Zn", "Zn", "Zn", "Zn", "Zn", "Zn"], "cartesian_positions_angstrom": [[1.215, 3.614, -15.049], [-1.09, 8.188, -15.029], [1.263, 9.356, -14.908], [3.68, 4.609, -14.926], [-1.142, 2.419, -14.89], [-2.384, 4.886, -14.903], [0.074, 5.899, -14.932], [-3.593, 7.168, -14.908], [2.568, 6.9, -14.855], [-0.014, 0.07, -14.85], [-2.955, 3.004, -13.231], [0.746, 7.539, -13.136], [0.854, 1.964, -13.112], [-0.611, 4.242, -13.11], [-0.825, 9.861, -13.084], [-1.864, 6.765, -13.083], [-4.29, 5.244, -13.079], [2.008, 5.024, -13.069], [4.476, 6.634, -12.814], [-2.061, 7.121, -11.208], [2.035, 4.535, -11.211], [-4.622, 4.601, -11.222], [1.05, 7.409, -11.204], [-1.075, 4.268, -11.189], [-1.323, 9.787, -11.061], [1.347, 1.854, -11.05], [3.044, 2.944, -10.743], [-0.497, 2.558, -10.662], [0.381, 9.017, -10.566], [4.551, 5.857, -10.243], [1.546, 5.962, -10.075], [-1.528, 5.71, -10.073], [-4.539, 6.026, -10.027], [3.095, 5.908, -9.079], [-0.029, 0.019, -9.078], [0.007, 5.873, -9.057], [-3.034, 5.852, -9.01], [3.032, 2.899, -8.889], [-3.047, 2.928, -8.893], [-0.067, 2.894, -8.878], [0.061, 8.712, -8.801], [1.483, 2.947, -7.84], [-1.513, 8.75, -7.814], [-1.604, 2.941, -7.809], [1.619, 8.762, -7.767], [3.049, 5.782, -7.073], [6.067, 5.765, -7.057], [0.003, 5.77, -7.058], [-3.037, 5.754, -7.036], [1.526, 4.571, -7.048], [4.55, 4.56, -7.004], [-1.507, 4.57, -6.984], [-4.566, 4.578, -6.946], [-4.566, 7.16, -6.922], [-1.518, 7.157, -6.899], [1.526, 7.137, -6.882], [4.565, 7.144, -6.879], [-3.037, 5.972, -5.061], [0.003, 0.159, -5.062], [-0.001, 5.962, -5.067], [3.037, 5.958, -5.068], [-3.038, 8.578, -4.931], [0.0, 2.77, -4.931], [0.0, 8.578, -4.931], [3.038, 8.578, -4.931], [-1.519, 7.369, -4.864], [1.519, 1.561, -4.864], [1.519, 7.369, -4.864], [-1.519, 1.561, -4.864], [-3.038, 4.38, -4.054], [0.0, 10.188, -4.054], [0.0, 4.38, -4.054], [3.038, 4.38, -4.054], [-1.519, 4.423, -3.02], [-4.557, 4.423, -3.02], [1.519, 4.423, -3.02], [4.557, 4.423, -3.02], [-1.519, 7.234, -2.931], [-4.557, 7.234, -2.931], [1.519, 7.234, -2.931], [4.557, 7.234, -2.931], [0.0, 7.276, -1.897], [-3.038, 7.276, -1.897], [3.038, 7.276, -1.897], [0.0, 1.469, -1.897], [-1.519, 4.288, -1.087], [1.519, 10.096, -1.087], [1.519, 4.288, -1.087], [-1.519, 10.096, -1.087], [0.0, 3.079, -1.02], [-3.038, 3.079, -1.02], [3.038, 3.079, -1.02], [0.0, 8.886, -1.02], [0.0, 5.69, -0.913], [-3.038, 5.69, -0.913], [3.038, 5.69, -0.913], [0.0, 11.498, -0.913], [-1.519, 4.504, 0.913], [-4.557, 4.504, 0.913], [1.519, 4.504, 0.913], [4.557, 4.504, 0.913], [-1.519, 7.116, 1.02], [-4.557, 7.116, 1.02], [1.519, 7.116, 1.02], [4.557, 7.116, 1.02], [0.0, 5.907, 1.087], [-3.038, 5.907, 1.087], [3.038, 5.907, 1.087], [0.0, 0.099, 1.087], [-1.519, 2.918, 1.897], [1.519, 8.726, 1.897], [1.519, 2.918, 1.897], [-1.519, 8.726, 1.897], [0.0, 2.961, 2.931], [-3.038, 2.961, 2.931], [3.038, 2.961, 2.931], [0.0, 8.769, 2.931], [0.0, 5.772, 3.02], [-3.038, 5.772, 3.02], [3.038, 5.772, 3.02], [0.0, 11.58, 3.02], [1.519, 5.814, 4.054], [-1.519, 5.814, 4.054], [4.557, 5.814, 4.054], [-4.557, 5.814, 4.054], [0.0, 2.826, 4.864], [3.038, 8.634, 4.864], [-3.038, 8.634, 4.864], [0.0, 8.634, 4.864], [1.519, 1.616, 4.931], [-1.519, 1.616, 4.931], [-1.519, 7.424, 4.931], [1.519, 7.424, 4.931], [1.522, 4.232, 5.066], [-1.52, 4.232, 5.072], [-1.516, 10.044, 5.076], [1.516, 10.042, 5.07], [0.007, 3.04, 6.904], [3.041, 3.046, 6.901], [-3.047, 3.042, 6.908], [-0.0, 8.857, 6.904], [3.026, 5.635, 7.015], [-0.009, 5.621, 7.014], [-3.029, 5.618, 7.019], [0.009, 11.442, 7.046], [1.516, 4.43, 7.038], [-4.556, 4.431, 7.042], [4.554, 4.461, 7.051], [-1.518, 4.4, 7.057], [0.032, 7.253, 7.79], [-3.064, 7.252, 7.792], [3.116, 7.254, 7.876], [-0.073, 1.458, 7.891], [-1.516, 7.287, 8.825], [1.53, 7.27, 8.895], [-4.558, 7.286, 8.9], [-1.523, 1.501, 8.945], [1.508, 4.307, 9.014], [1.526, 10.127, 9.028], [-1.538, 10.148, 9.083], [-1.51, 4.336, 9.102], [0.01, 10.245, 10.048], [3.004, 4.345, 10.07], [-3.051, 4.277, 10.076], [0.025, 4.331, 10.093], [-1.508, 7.262, 10.657], [1.573, 7.255, 10.745], [1.472, 1.454, 10.753], [-0.001, 8.596, 11.055], [-2.935, 8.494, 11.081], [-0.09, 6.009, 11.076], [-3.03, 5.925, 11.094], [-5.852, 5.881, 11.192], [2.627, 5.725, 11.238], [2.762, 8.675, 11.278], [0.388, 2.96, 11.291], [-2.206, 2.543, 12.895], [5.522, 6.091, 12.987], [0.359, 9.215, 13.015], [-3.36, 5.084, 13.024], [2.782, 5.272, 13.124], [-0.697, 6.016, 13.1], [0.507, 3.595, 13.147], [-2.388, 8.414, 13.116], [-1.507, 4.252, 14.753], [3.817, 6.742, 14.868], [-5.102, 5.196, 14.875], [-0.526, 7.782, 14.896], [2.126, 8.682, 14.886], [2.271, 3.432, 14.963], [-1.424, 10.162, 14.956], [0.096, 1.934, 14.963], [1.065, 5.741, 14.994], [-2.905, 6.663, 14.978], [-0.914, 6.045, 16.829], [-1.982, 2.605, 16.863], [2.892, 5.029, 16.906], [-4.449, 7.236, 16.895], [0.344, 9.478, 16.898], [1.613, 7.257, 16.943], [0.406, 3.813, 16.827], [5.346, 6.07, 16.914], [-2.099, 8.422, 16.91], [-3.303, 4.821, 16.831], [-0.243, 7.784, 18.734], [-1.436, 4.338, 18.735], [3.471, 6.683, 18.739], [2.226, 3.19, 18.732], [-5.079, 5.49, 18.726], [0.958, 5.46, 18.913], [-0.145, 2.076, 18.899], [-1.443, 10.118, 18.93], [-2.665, 6.638, 18.896], [2.233, 8.997, 18.917], [-2.069, 8.362, 20.716], [-3.233, 4.93, 20.709], [1.602, 7.238, 20.653], [0.402, 3.757, 20.807], [5.284, 6.097, 20.652], [0.392, 9.551, 20.673], [-0.845, 6.084, 20.735], [-1.968, 2.59, 20.695], [2.787, 4.927, 20.682], [-4.459, 7.231, 20.712]]}, "structure_relaxed_in_r2scan": {"lattice_angstrom": [[6.077, 5.808, 0.0], [-6.077, 5.808, 0.0], [3.33, 0.7, 37.484]], "species": ["Ru", "Ru", "Zn", "Zn", "Zn", "Ru", "Zn", "Zn", "Ru", "Ru", "Zn", "Zn", "Zn", "Zn", "Zn", "Zn", "Zn", "Zn", "Zn", "O", "O", "O", "O", "O", "O", "O", "Ga", "Ga", "Ga", "Ga", "Ga", "Ga", "Ga", "O", "O", "O", "O", "O", "O", "O", "O", "Ga", "Ga", "Ga", "Ga", "Ga", "Ga", "Ga", "Ga", "O", "O", "O", "O", "O", "O", "O", "O", "O", "O", "O", "O", "O", "O", "O", "O", "Ga", "Ga", "Ga", "Ga", "Ga", "Ga", "Ga", "Ga", "O", "O", "O", "O", "O", "O", "O", "O", "Ga", "Ga", "Ga", "Ga", "Ga", "Ga", "Ga", "Ga", "O", "O", "O", "O", "O", "O", "O", "O", "O", "O", "O", "O", "O", "O", "O", "O", "Ga", "Ga", "Ga", "Ga", "Ga", "Ga", "Ga", "Ga", "O", "O", "O", "O", "O", "O", "O", "O", "Ga", "Ga", "Ga", "Ga", "Ga", "Ga", "Ga", "Ga", "O", "O", "O", "O", "O", "O", "O", "O", "O", "O", "O", "O", "O", "O", "O", "O", "Ga", "Ga", "Ga", "Ga", "Ga", "Ga", "Ga", "Ga", "O", "O", "O", "O", "O", "O", "O", "O", "Ga", "Ga", "Ga", "Ga", "Ga", "Ga", "Ga", "O", "O", "O", "O", "O", "O", "O", "O", "Zn", "Zn", "Zn", "Zn", "Zn", "Zn", "Zn", "Zn", "Ru", "Ru", "Ru", "Ru", "Zn", "Ru", "Zn", "Zn", "Zn", "Zn", "Zn", "Zn", "Zn", "Zn", "Zn", "Zn", "Zn", "Zn", "Zn", "Zn", "Zn", "Zn", "Zn", "Zn", "Zn", "Ru", "Ru", "Ru", "Ru", "Ru", "Zn", "Zn", "Zn", "Zn", "Zn", "Zn", "Zn", "Zn", "Zn", "Zn"], "cartesian_positions_angstrom": [[1.242, 3.654, -15.018], [-1.046, 8.244, -14.958], [1.304, 9.387, -14.877], [3.69, 4.628, -14.864], [-1.133, 2.438, -14.874], [-2.356, 4.918, -14.862], [0.115, 5.943, -14.862], [-3.586, 7.203, -14.804], [2.62, 6.94, -14.8], [-0.05, 0.061, -14.8], [-2.902, 3.049, -13.205], [0.8, 7.586, -13.106], [0.732, 1.974, -13.126], [-0.59, 4.238, -13.092], [-0.799, 9.93, -13.026], [-1.808, 6.753, -13.057], [-4.286, 5.27, -13.063], [2.031, 5.065, -13.035], [4.482, 6.714, -12.659], [-2.018, 7.134, -11.183], [2.049, 4.51, -11.169], [-4.626, 4.588, -11.17], [1.036, 7.387, -11.147], [-0.96, 4.416, -11.14], [-1.31, 9.719, -10.998], [1.439, 1.834, -10.956], [3.068, 2.919, -10.722], [-0.397, 2.65, -10.788], [0.389, 8.996, -10.526], [4.529, 5.822, -10.257], [1.549, 5.936, -10.052], [-1.502, 5.774, -10.028], [-4.544, 6.014, -9.991], [3.087, 5.883, -9.025], [-0.043, 0.024, -9.041], [0.028, 5.904, -8.984], [-3.025, 5.85, -8.97], [3.047, 2.911, -8.846], [-3.074, 2.918, -8.868], [-0.072, 2.887, -8.91], [0.062, 8.736, -8.743], [1.467, 2.944, -7.868], [-1.516, 8.761, -7.784], [-1.595, 2.936, -7.848], [1.615, 8.763, -7.728], [3.047, 5.77, -7.072], [6.062, 5.773, -7.065], [0.006, 5.753, -7.044], [-3.032, 5.75, -7.03], [1.519, 4.546, -7.002], [4.553, 4.56, -6.942], [-1.506, 4.552, -6.959], [-4.566, 4.583, -6.902], [-4.569, 7.168, -6.897], [-1.519, 7.157, -6.862], [1.527, 7.132, -6.838], [4.566, 7.154, -6.859], [-3.038, 5.977, -5.032], [0.002, 0.168, -5.03], [-0.006, 5.967, -5.034], [3.036, 5.965, -5.036], [-3.038, 8.578, -4.931], [0.0, 2.77, -4.931], [0.0, 8.578, -4.931], [3.038, 8.578, -4.931], [-1.519, 7.369, -4.864], [1.519, 1.561, -4.864], [1.519, 7.369, -4.864], [-1.519, 1.561, -4.864], [-3.038, 4.38, -4.054], [0.0, 10.188, -4.054], [0.0, 4.38, -4.054], [3.038, 4.38, -4.054], [-1.519, 4.423, -3.02], [-4.557, 4.423, -3.02], [1.519, 4.423, -3.02], [4.557, 4.423, -3.02], [-1.519, 7.234, -2.931], [-4.557, 7.234, -2.931], [1.519, 7.234, -2.931], [4.557, 7.234, -2.931], [0.0, 7.276, -1.897], [-3.038, 7.276, -1.897], [3.038, 7.276, -1.897], [0.0, 1.469, -1.897], [-1.519, 4.288, -1.087], [1.519, 10.096, -1.087], [1.519, 4.288, -1.087], [-1.519, 10.096, -1.087], [0.0, 3.079, -1.02], [-3.038, 3.079, -1.02], [3.038, 3.079, -1.02], [0.0, 8.886, -1.02], [0.0, 5.69, -0.913], [-3.038, 5.69, -0.913], [3.038, 5.69, -0.913], [0.0, 11.498, -0.913], [-1.519, 4.504, 0.913], [-4.557, 4.504, 0.913], [1.519, 4.504, 0.913], [4.557, 4.504, 0.913], [-1.519, 7.116, 1.02], [-4.557, 7.116, 1.02], [1.519, 7.116, 1.02], [4.557, 7.116, 1.02], [0.0, 5.907, 1.087], [-3.038, 5.907, 1.087], [3.038, 5.907, 1.087], [0.0, 0.099, 1.087], [-1.519, 2.918, 1.897], [1.519, 8.726, 1.897], [1.519, 2.918, 1.897], [-1.519, 8.726, 1.897], [0.0, 2.961, 2.931], [-3.038, 2.961, 2.931], [3.038, 2.961, 2.931], [0.0, 8.769, 2.931], [0.0, 5.772, 3.02], [-3.038, 5.772, 3.02], [3.038, 5.772, 3.02], [0.0, 11.58, 3.02], [1.519, 5.814, 4.054], [-1.519, 5.814, 4.054], [4.557, 5.814, 4.054], [-4.557, 5.814, 4.054], [0.0, 2.826, 4.864], [3.038, 8.634, 4.864], [-3.038, 8.634, 4.864], [0.0, 8.634, 4.864], [1.519, 1.616, 4.931], [-1.519, 1.616, 4.931], [-1.519, 7.424, 4.931], [1.519, 7.424, 4.931], [1.522, 4.224, 5.033], [-1.518, 4.225, 5.04], [-1.515, 10.036, 5.045], [1.518, 10.034, 5.038], [0.005, 3.045, 6.866], [3.046, 3.047, 6.866], [-3.044, 3.046, 6.871], [0.003, 8.856, 6.871], [3.031, 5.641, 6.955], [-0.007, 5.633, 6.963], [-3.023, 5.632, 6.966], [0.015, 11.448, 6.983], [1.518, 4.437, 7.027], [-4.549, 4.437, 7.04], [4.56, 4.464, 7.052], [-1.515, 4.409, 7.062], [0.032, 7.253, 7.787], [-3.054, 7.252, 7.787], [3.108, 7.251, 7.855], [-0.059, 1.453, 7.869], [-1.511, 7.29, 8.801], [1.534, 7.272, 8.859], [-4.554, 7.287, 8.859], [-1.52, 1.496, 8.891], [1.509, 4.314, 8.96], [1.533, 10.138, 8.991], [-1.53, 10.16, 9.038], [-1.512, 4.326, 9.062], [0.018, 10.249, 10.033], [3.002, 4.342, 10.036], [-3.05, 4.286, 10.071], [0.03, 4.338, 10.063], [-1.501, 7.273, 10.658], [1.573, 7.256, 10.732], [1.487, 1.447, 10.735], [0.004, 8.603, 11.004], [-2.937, 8.5, 11.0], [-0.077, 6.016, 10.996], [-3.029, 5.941, 11.029], [-5.862, 5.902, 11.14], [2.621, 5.722, 11.188], [2.778, 8.658, 11.229], [0.407, 2.959, 11.227], [-2.202, 2.51, 12.912], [5.522, 6.081, 12.994], [0.337, 9.208, 13.038], [-3.348, 4.996, 13.082], [2.776, 5.248, 13.096], [-0.767, 5.991, 13.087], [0.466, 3.582, 13.111], [-2.44, 8.402, 13.128], [-1.46, 4.253, 14.778], [3.762, 6.717, 14.868], [-5.114, 5.164, 14.864], [-0.583, 7.737, 14.861], [2.104, 8.644, 14.882], [2.197, 3.446, 14.941], [-1.454, 10.138, 14.942], [0.062, 1.913, 14.96], [1.066, 5.778, 14.942], [-2.965, 6.66, 14.977], [-0.946, 6.045, 16.839], [-1.968, 2.576, 16.855], [2.87, 5.0, 16.906], [-4.485, 7.225, 16.915], [0.31, 9.446, 16.884], [1.597, 7.228, 16.95], [0.406, 3.822, 16.863], [5.321, 6.033, 16.907], [-2.14, 8.412, 16.9], [-3.328, 4.781, 16.841], [-0.309, 7.764, 18.747], [-1.454, 4.322, 18.716], [3.496, 6.668, 18.736], [2.218, 3.212, 18.754], [-5.115, 5.432, 18.729], [0.983, 5.519, 18.962], [-0.108, 2.055, 18.93], [-1.465, 10.088, 18.981], [-2.746, 6.63, 18.919], [2.161, 8.906, 18.946], [-2.099, 8.331, 20.752], [-3.264, 4.876, 20.703], [1.588, 7.234, 20.74], [0.389, 3.756, 20.806], [5.265, 6.081, 20.674], [0.362, 9.51, 20.714], [-0.891, 6.059, 20.747], [-1.98, 2.574, 20.692], [2.78, 4.93, 20.714], [-4.488, 7.189, 20.748]]}}], "notes_on_the_results": {"notes": ["at electron barriers under 0.31 eV the Fermi level is inside r²SCAN's own conduction band, whose electrons may hold the barrier up", "the search could add or remove atoms at the chemical potentials given, as if from a reservoir, and the interface energy includes what that gained; had the two crystals been their only source, with pure elements left over, the same cells would give 1.70 J/m², or less if those elements reacted in turn", "the valence edge is the highest level on the k-mesh, without spin–orbit coupling, so the gap and the hole barrier may be a little over this method's converged values"]}, "run_times": ["structure search with the learned potential PET-MAD (224 atoms): 1,478 s on 16 vCPUs (AMD EPYC).", "r²SCAN relaxation (224 atoms): 446 s on 16 vCPUs (AMD EPYC).", "r²SCAN single point (224 atoms): 599 s on 60 vCPUs (Intel Xeon)."]}